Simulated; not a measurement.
{"series": "Core levels of the products of the adsorption of Cl2 on the hydroxylated (100) faces of Si and Ge", "what_changes": "the share of Ge", "about": "These values are gathered from the members' own records, and the series may have further members that aren't given here. A pair of members is compared in the methods that have both. The methods disagree on it if two put it in opposite orders, each by more than any stated margin, and it's otherwise too close to tell if one is within that margin. Signs are counted likewise. A percentage is null where the mean size is within the margin. Agreement between methods doesn't show that they're right.", "quantities": [{"quantity": "Cl 2p3/2 binding energy from the clean face's vacuum level, in eV", "methods_and_checks": ["Plane-wave PAW DFT in VASP 6.6.1, as the difference of total energies with and without a core hole, corrected on a surface for the hole's periodic images. Each functional takes the same structure, which r²SCAN+rVV10 in our DFT code relaxed, mostly from a learned potential's proposal. Each element's binding energies are tied to one measured line, so the functionals' agreement on their size shows little, and it's their changes between members that test them. The runs have a frozen core, and on our test molecules r²SCAN's 2p shifts of Al, Si, P and S were on average 6 to 7% larger than all-electron PySCF's, by up to 0.6 eV, and some metals' were off by as large a share or more. A small shift whose initial- and final-state parts nearly cancel can be off by a larger one. A member with unlike atoms of an element gives the sort that its note names. Unless the quantity names an element, that atom can be of another element from one member to the next, as the one that binds comes first. Outside metals each face has its own zero, its vacuum level, so a change of binding energy between faces includes that of their potentials, and spectra wouldn't show it as it stands. Members can differ in their site and coverage, and their own records have the known errors."], "members": [{"member": "Si(100)-(2×1), with one OH and one H on each dimer, and every OH on the same side of the row", "note": "2p3/2 of Cl, bonded to Si of the surface", "r²SCAN": 203.8, "HSE06": 203.79, "PBEsol": 203.74}, {"member": "Si₀.₅Ge₀.₅(100), with OH on each dimer's Si and H on its Ge, on alternate sides of the row", "note": "2p3/2 of Cl, bonded to Si of the surface", "r²SCAN": 203.67, "HSE06": 203.67, "PBEsol": 203.62}, {"member": "Ge(100)-(2×1), with one OH and one H on each dimer, and every OH on the same side of the row", "note": "2p3/2 of Cl, bonded to Ge of the surface", "r²SCAN": 203.39, "HSE06": 203.39, "PBEsol": 203.36}], "agreement": {"margin": 0.1, "all methods": {"on_each_member's_sign": {"agree": 3, "disagree": 0}, "on_each_pair's_order": {"agree": 3, "disagree": 0}}, "HSE06 against r²SCAN": {"on_each_member's_sign": {"agree": 3, "disagree": 0}, "on_each_pair's_order": {"agree": 3, "disagree": 0}, "mean_difference": -0.00333, "mean_absolute_difference_as_percent_of_the_mean_size": 0.0, "mean_absolute_difference_in_changes_between_members_as_percent_of_their_mean_size": 2.4}, "PBEsol against r²SCAN": {"on_each_member's_sign": {"agree": 3, "disagree": 0}, "on_each_pair's_order": {"agree": 3, "disagree": 0}, "mean_difference": -0.0467, "mean_absolute_difference_as_percent_of_the_mean_size": 0.0, "mean_absolute_difference_in_changes_between_members_as_percent_of_their_mean_size": 7.3}}}, {"quantity": "shift from free Cl2's Cl bonded to Cl, in eV", "methods_and_checks": ["Plane-wave PAW DFT in VASP 6.6.1, as the difference of total energies with and without a core hole, corrected on a surface for the hole's periodic images. Each functional takes the same structure, which r²SCAN+rVV10 in our DFT code relaxed, mostly from a learned potential's proposal. Each element's binding energies are tied to one measured line, so the functionals' agreement on their size shows little, and it's their changes between members that test them. The runs have a frozen core, and on our test molecules r²SCAN's 2p shifts of Al, Si, P and S were on average 6 to 7% larger than all-electron PySCF's, by up to 0.6 eV, and some metals' were off by as large a share or more. A small shift whose initial- and final-state parts nearly cancel can be off by a larger one. A member with unlike atoms of an element gives the sort that its note names. Unless the quantity names an element, that atom can be of another element from one member to the next, as the one that binds comes first. Outside metals each face has its own zero, its vacuum level, so a change of binding energy between faces includes that of their potentials, and spectra wouldn't show it as it stands. Members can differ in their site and coverage, and their own records have the known errors."], "members": [{"member": "Si(100)-(2×1), with one OH and one H on each dimer, and every OH on the same side of the row", "note": "2p3/2 of Cl, bonded to Si of the surface; counted from free Cl2's Cl bonded to Cl", "r²SCAN": -4.12, "HSE06": -4.11, "PBEsol": -4.17}, {"member": "Si₀.₅Ge₀.₅(100), with OH on each dimer's Si and H on its Ge, on alternate sides of the row", "note": "2p3/2 of Cl, bonded to Si of the surface; counted from free Cl2's Cl bonded to Cl", "r²SCAN": -4.25, "HSE06": -4.23, "PBEsol": -4.29}, {"member": "Ge(100)-(2×1), with one OH and one H on each dimer, and every OH on the same side of the row", "note": "2p3/2 of Cl, bonded to Ge of the surface; counted from free Cl2's Cl bonded to Cl", "r²SCAN": -4.53, "HSE06": -4.51, "PBEsol": -4.55}], "agreement": {"margin": 0.1, "all methods": {"on_each_member's_sign": {"agree": 3, "disagree": 0}, "on_each_pair's_order": {"agree": 3, "disagree": 0}}, "HSE06 against r²SCAN": {"on_each_member's_sign": {"agree": 3, "disagree": 0}, "on_each_pair's_order": {"agree": 3, "disagree": 0}, "mean_difference": 0.0167, "mean_absolute_difference_as_percent_of_the_mean_size": 0.4, "mean_absolute_difference_in_changes_between_members_as_percent_of_their_mean_size": 2.4}, "PBEsol against r²SCAN": {"on_each_member's_sign": {"agree": 3, "disagree": 0}, "on_each_pair's_order": {"agree": 3, "disagree": 0}, "mean_difference": -0.0367, "mean_absolute_difference_as_percent_of_the_mean_size": 0.9, "mean_absolute_difference_in_changes_between_members_as_percent_of_their_mean_size": 7.3}}}, {"quantity": "shift from the substrate's own line, of a surface atom that the species has changed, in eV", "methods_and_checks": ["Plane-wave PAW DFT in VASP 6.6.1, as the difference of total energies with and without a core hole, corrected on a surface for the hole's periodic images. Each functional takes the same structure, which r²SCAN+rVV10 in our DFT code relaxed, mostly from a learned potential's proposal. Each element's binding energies are tied to one measured line, so the functionals' agreement on their size shows little, and it's their changes between members that test them. The runs have a frozen core, and on our test molecules r²SCAN's 2p shifts of Al, Si, P and S were on average 6 to 7% larger than all-electron PySCF's, by up to 0.6 eV, and some metals' were off by as large a share or more. A small shift whose initial- and final-state parts nearly cancel can be off by a larger one. A member with unlike atoms of an element gives the sort that its note names. Unless the quantity names an element, that atom can be of another element from one member to the next, as the one that binds comes first. Outside metals each face has its own zero, its vacuum level, so a change of binding energy between faces includes that of their potentials, and spectra wouldn't show it as it stands. Members can differ in their site and coverage, and their own records have the known errors."], "members": [{"member": "Si(100)-(2×1), with one OH and one H on each dimer, and every OH on the same side of the row", "note": "2p3/2 of surface Si bonded to O and 2 Si, and to Cl of the species", "r²SCAN": 1.85, "HSE06": 1.84, "PBEsol": 1.65}, {"member": "Si₀.₅Ge₀.₅(100), with OH on each dimer's Si and H on its Ge, on alternate sides of the row", "note": "2p3/2 of surface Si bonded to O, Si and Ge, and to Cl of the species", "r²SCAN": 1.71, "HSE06": 1.71, "PBEsol": 1.52}, {"member": "Ge(100)-(2×1), with one OH and one H on each dimer, and every OH on the same side of the row", "note": "3d5/2 of surface Ge bonded to 3 Ge, and to Cl of the species", "r²SCAN": 0.52, "HSE06": 0.54, "PBEsol": 0.47}], "agreement": {"margin": 0.1, "all methods": {"on_each_member's_sign": {"agree": 3, "disagree": 0}, "on_each_pair's_order": {"agree": 3, "disagree": 0}}, "HSE06 against r²SCAN": {"on_each_member's_sign": {"agree": 3, "disagree": 0}, "on_each_pair's_order": {"agree": 3, "disagree": 0}, "mean_difference": 0.00333, "mean_absolute_difference_as_percent_of_the_mean_size": 0.7, "mean_absolute_difference_in_changes_between_members_as_percent_of_their_mean_size": 2.3}, "PBEsol against r²SCAN": {"on_each_member's_sign": {"agree": 3, "disagree": 0}, "on_each_pair's_order": {"agree": 3, "disagree": 0}, "mean_difference": -0.147, "mean_absolute_difference_as_percent_of_the_mean_size": 10.8, "mean_absolute_difference_in_changes_between_members_as_percent_of_their_mean_size": 11.3}}}]}